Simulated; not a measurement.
{"formula": "AuZn", "space_group": "I4_1/amd", "property": "plasma frequency and Fermi velocity", "method": {"name": "r²SCAN", "program": "The DFT code and BoltzTraP2 26.3.1", "known_error": "In our tests on 28 metals, its plasma frequencies missed the measured ones by 13% in the median and were mostly too high, most of all in the magnets Fe and FeSn, at 1.7 and 2.6 times the measured."}, "notes": ["BoltzTraP2 interpolated the bands from 278 irreducible k-points. The sums over the Fermi surface are at 300 K, without spin–orbit coupling. The plasma frequency is Drude's, unscreened. All electrons are taken to have one mean free path λ, which isn't calculated. Correlations that make electrons heavier are left out."], "values": {"plasma_frequency_eV": 7.45, "rms_fermi_velocity_1e5_m_per_s": 13.7, "resistivity_times_mean_free_path_1e-16_ohm_m2": 12.6, "lowest_plasma_frequency_eV": 5.73, "highest_plasma_frequency_eV": 8.18, "resistivity_times_mean_free_path_along_best_axis_1e-16_ohm_m2": 10.8, "resistivity_times_mean_free_path_along_worst_axis_1e-16_ohm_m2": 18.5}, "structure": {"origin_choice": 2, "cell": {"a": 3.824, "c": 8.561}, "sites": [["Au", "4a", 0, 0.75, 0.125], ["Zn", "4b", 0, 0.25, 0.375]], "relaxed_in": "r²SCAN", "starting_structure": "a calculated one from the Alexandria database"}, "ground_state": {"method": "r²SCAN", "program": "dft", "energy_above_hull_meV_per_atom": 12, "magnetic_order": "none"}, "notes_on_the_results": {"notes": ["The plasma frequency is 8.18 eV in the ab plane and 5.73 along c, with a root mean square of 7.45. On their own k-mesh, these sums have 0.18 states per eV and atom at the Fermi level.", "The resistivity times λ is 10.8 × 10⁻¹⁶ Ω m² in the ab plane and 18.5 along c, with a harmonic mean of 12.6.", "The remaining notes are on the crystal's structure and ground state.", "The crystal lies 12 meV per atom above another structure of this formula, one built by analogy with a form of AuBe, in space group P2_13."]}, "run_times": {"this_property": ["r²SCAN single point with band energies, 3 runs (4 atoms, 800 k-points): from 15 s (bands at 114 k-points) to 22 s (bands at 278 k-points) on 4 vCPUs (Intel Xeon), summing to 58 s.", "BoltzTraP2, band interpolation and Boltzmann transport, 2 runs (4 atoms, 3 bands): 4 s (278 irreducible k-points) and 5 s (114 irreducible k-points) on 4 vCPUs (AMD EPYC).", "Together these used 4.5 vCPU-minutes."]}}